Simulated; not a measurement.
{"formula": "Na4PaNp3N8", "space_group": "R-3m", "property": "Bader charges", "method": {"name": "r²SCAN, with Bader's analysis of the density", "program": "our DFT code", "known_error": "In our tests on over 100 crystals, our DFT code's and VASP's mean charges of an element differed by 0.01 e in the median, and by about 0.3 e at most, in perchlorates, where our DFT code's match a calculation with all the electrons."}, "notes": ["A Bader charge is not an oxidation state: in a salt it's usually smaller, and in an alloy it also counts how the atoms share the space.", "Our own script averages the atoms' charges, and gives any maximum of the density on a bond between two like atoms of a non-metal or metalloid to those atoms.", "Electrons between the atoms, as in an electride, count as an atom's unless the density has a maximum there.", "The values leave out spin–orbit coupling.", "The remaining notes are on the crystal's structure and ground state.", "Few compounds of Pa have been made, so a missing competing phase is likelier than usual.", "A partly filled 5f shell has several states in r²SCAN, and a calculation can end in one that is up to 0.1 eV per atom above the lowest, with another gap and another ranking of the magnetic orders. In our tests, r²SCAN's volumes for metals with moments on uranium, plutonium or americium ran from 6% too small to 15% too large.", "The ground state's moments on neptunium are the spins alone, without the orbital moments that spin–orbit coupling brings. The real moments on neptunium, and their order, may be quite different, and in many such metals they vanish.", "DFT can miss strong correlation in the 5f bands of protactinium and neptunium, so the real states at the Fermi level may be quite different.", "The ground state's two gaps alone don't show whether spin–orbit coupling has inverted the bands.", "r²SCAN can give a metal moments that are too large, or that the real one lacks, and can choose the wrong order."], "caution": "The crystal's structure or ground state is in some doubt; see the notes after the results.", "structure": {"cell": {"a": 7.024, "c": 16.831}, "sites": [["Na", "3a", 0, 0, 0], ["Na", "9e", 0.5, 0, 0], ["Pa", "3b", 0, 0, 0.5], ["Np", "9d", 0.5, 0, 0.5], ["N", "6c", 0, 0, 0.2277], ["N", "18h", 0.1647, 0.8353, 0.1055]], "relaxed_in": "r²SCAN", "starting_structure": "a calculated one from the Alexandria database"}, "values": {"mean_charges_e": {"Na": 0.84, "Pa": 2.5, "Np": 2.2, "N": -1.56}, "mean_basin_volumes_Å3": {"Na": 9.1, "Pa": 17.3, "Np": 16.8, "N": 17.0}}, "ground_state": {"method": "r²SCAN", "program": "our DFT code", "energy_above_hull_meV_per_atom": 28, "magnetic_order": "ferromagnetic", "kind_of_order_is_decided_in_this_method": false}, "notes_on_the_results": {"notes": ["The remaining notes are on the crystal's structure and ground state.", "The magnetic order is undecided, since the lowest states are too close to rank with confidence.", "The ground state's bands, in r²SCAN, touch or overlap only slightly, and that functional can close a real gap."]}, "run_times": {"this_property": ["Our DFT code, r²SCAN single point with Bader charges (16 atoms, 1,024 k-points, spin-polarised): 1.8 min on 16 vCPUs (Intel Xeon)."]}}